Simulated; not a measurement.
{"formula": "NaLi2AuO2", "space_group": "Pnnm", "property": "relaxed structure and formation energy", "method": {"name": "r²SCAN", "program": "dft", "known_error": "On oxides and halides in our tests, it missed measured formation enthalpies by 0.07 eV per atom and volumes by 1% on average. Its competing phases and elements may have used any of our builds. Put on one zero, their energies agreed within 0.13 meV per atom in nine of ten, but about one magnetic run in fifty ended in another state."}, "notes": ["A learned potential took the relaxation's first steps, and DFT finished it. No distortion of lower symmetry was looked for, except any that an order of spins or orbitals brings, so the crystal may be unstable against one.", "The values with spin–orbit coupling rest on a further run, with no atom moved. All the others leave it out.", "The hull is built from a list of measured and predicted phases of these elements, in the same method. Most of those were relaxed by a learned potential and then loosely by DFT, which in a few left the potential's cell as it was.", "In our tests the cohesive energies of 22 transition metals missed by 0.4 eV per atom on average, and a compound carries its elements' errors in proportion.", "The formation energy is relative to bcc Na, bcc Li, fcc Au and O₂ molecules.", "Our list of phases has no other structure of this formula, so none was compared.", "In our tests on compounds of Rh, Ir, Pd, Pt or Au with oxygen or a halogen, the gap in r²SCAN was typically 30 to 50% narrower than HSE06's, which may itself be too wide.", "With spin–orbit coupling a gap in r²SCAN is usually too narrow, so it needn't be nearer the real one than the gap without."], "values": {"formation_energy_eV_per_atom": -1.445, "energy_above_hull_meV_per_atom": 15, "cohesive_energy_eV_per_atom": 3.67, "band_gap_eV": 2.8, "gap_is_direct": false, "least_direct_gap_eV": 2.84, "density_g_per_cm3": 6.02, "volume_Å3_per_atom": 12.22, "magnetic_order": "none", "formation_energy_with_spin_orbit_eV_per_atom": -1.444, "band_gap_with_spin_orbit_eV": 2.69, "least_direct_gap_with_spin_orbit_eV": 2.75, "dimensions_of_bonding": 3, "is_polar": false, "nearest_neighbours_Å": {"Li–O": 1.91, "Au–O": 2.02, "Na–O": 2.43}, "neighbours": {"Na": "4 O at 2.43 Å [NaO₄ square, angles 85 to 95°]", "Li": "3 O (1 at 1.91 and 2 at 1.95 Å) [LiO₃ trigonal plane]", "Au": "2 O at 2.02 Å (180° apart)", "O": "3 Li (1 at 1.91 and 2 at 1.95 Å), 1 Au at 2.02 Å and 2 Na at 2.43 Å [OLi₃AuNa₂ octahedron, angles 80 to 114°]"}, "shortest_distances_of_other_pairs_Å": {"Li–Au": 2.78, "Na–Li": 2.84, "Na–Au": 2.94, "Li–Li": 2.95, "Na–Na": 3.27, "Au–Au": 3.27}, "lowest_mixture_of_other_formulas": [{"formula": "Li2O", "space_group": "Fm-3m", "share_of_atoms": 0.5, "formation_energy_eV_per_atom": -1.982, "structure_is_from": "the Materials Project"}, {"formula": "Na3AuO3", "space_group": "P4_2/mnm", "share_of_atoms": 0.389, "formation_energy_eV_per_atom": -1.205, "structure_is_from": "the Materials Project"}, {"formula": "Au", "share_of_atoms": 0.111}], "energy_above_that_mixture_meV_per_atom": 15}, "structure": {"cell": {"a": 4.886, "b": 9.166, "c": 3.275}, "sites": [["Na", "2a", 0, 0, 0], ["Li", "4g", 0.3743, 0.2364, 0], ["Au", "2c", 0, 0.5, 0], ["O", "4g", 0.2866, 0.6592, 0]], "relaxed_in": "r²SCAN", "before_relaxation": {"source": "a calculated one, made by putting other elements into a structure from the Materials Project or the Crystallography Open Database and relaxing it with the learned potential PET-OMat", "space_group": "Pnnm", "cell": {"a": 4.952, "b": 9.307, "c": 3.32}, "sites": [["Na", "2a", 0, 0, 0], ["Li", "4g", 0.3779, 0.236, 0], ["Au", "2c", 0, 0.5, 0], ["O", "4g", 0.2826, 0.6593, 0]]}}, "notes_on_the_results": {"notes": ["Through its 4 O, Na shares edges with 2 Na and 2 Li, and corners with 8 Li. Through its 3 O, Li shares an edge with 1 Na, and corners with 4 Na and 6 Li (Li–O–Li 100 to 114°). That count leaves out Au.", "No moments survive from a start with parallel spins.", "The band gap is indirect, from Γ to a point near k = (0, 0.3, 0). At their nearest, the two edges' k-points lie 0.21 Å⁻¹ apart. The least direct gap lies at a point near k = (0, 0.3, 0). Here k is in the reciprocal axes of the conventional cell."]}, "run_times": {"relaxation_and_ground_state": ["r²SCAN single point, 3 runs (12 atoms): from 6 s (40 k-points) to 22 s (64 k-points, spin-polarised) on 4 vCPUs (Intel Xeon), summing to 41 s.", "r²SCAN relaxation (12 atoms, 64 k-points, 6 steps): 9 s on 4 vCPUs (Intel Xeon).", "r²SCAN single point with band energies, 2 runs (12 atoms, 64 k-points): 10 s (bands at 12 k-points) and 20 s (bands at 101 k-points) on 4 vCPUs (Intel Xeon).", "r²SCAN+SOC single point with band energies, 2 runs (12 atoms, 40 k-points): 7 s (bands at 13 k-points) and 7 s (with a search for the band edges over many further k-points) on 16 vCPUs (Intel Xeon).", "Together these used 9.1 vCPU-minutes."]}}